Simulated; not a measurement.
{"formula": "SrAl2As2O7", "space_group": "R32", "property": "Pockels effect", "method": {"name": "r²SCAN perturbation theory for χ⁽²⁾, the Raman tensors, the Born charges and the vibrations at Γ, in a clamped cell at 0 K and at low optical frequency", "program": "The DFT code, with our own scripts for combining those by Veithen, Gonze and Ghosez's formula", "known_error": "In our tests on ten bulk crystals with gaps over 1.5 eV in r²SCAN, a main entry was typically 16% from the measured one and 0.6 to 1.3 times it, but three or four times off against films of AlN and GaN, and other entries were rougher."}, "notes": ["r is in Voigt's notation, with x along a and z along c. Symmetry gives the entries that aren't listed, and all change sign in the inverted crystal.", "Each largest value is over all polarisations of the light and directions of the field. The field's sense, which isn't given, is the one that makes r positive, and its parts' signs follow that.", "A field E changes the refractive index n by −n³rE/2.", "The remaining notes are on the crystal's structure and ground state.", "The gap in r²SCAN is typically 20 to 30% too narrow, by our tests."], "values": {"largest_r_pm_per_V": 1.04, "largest_n3r_pm_per_V": 5.53, "largest_n3r_over_the_permittivity_along_the_field_pm_per_V": 0.72, "of_the_largest_r": {"light_polarised": "at θ = 84° from z and φ = 30° from x", "field": "along b", "electrons_part_pm_per_V": 0.68, "ions_part_pm_per_V": 0.36, "clamped_permittivity_along_the_field": 7.65, "vibrations_that_give_most": [{"frequency_cm-1": 114, "part_pm_per_V": 0.67, "kinetic_energy": "62% on Sr, 19% on As and 18% on O"}, {"frequency_cm-1": 576, "part_pm_per_V": -0.17, "kinetic_energy": "66% on O, 18% on Al and 16% on As"}]}, "r_pm_per_V": {"r11": -1.03, "r41": -0.1}, "electrons_parts_pm_per_V": {"r11": -0.69, "r41": 0.0}, "ions_parts_pm_per_V": {"r11": -0.34, "r41": -0.1}, "refractive_indices_for_light_polarised": {"across c": 1.745, "along c": 1.651}}, "structure": {"cell": {"a": 5.2, "c": 23.623}, "sites": [["Sr", "3a", 0, 0, 0], ["Al", "6c", 0, 0, 0.4283], ["As", "6c", 0, 0, 0.2284], ["O", "3b", 0, 0, 0.5], ["O", "18f", 0.0123, 0.4052, 0.9334]], "relaxed_in": "r²SCAN", "starting_structure": "a calculated one from the Open Quantum Materials Database"}, "ground_state": {"method": "r²SCAN", "program": "dft", "energy_above_hull_meV_per_atom": 1, "magnetic_order": "none"}, "notes_on_the_results": {"notes": ["The electrons' response keeps r²SCAN's own gap, which is about 4.8 eV on its k-mesh, though a mesh can miss the band edges. The cell is clamped, as above its acoustic resonances, so the part that a piezoelectric strain adds is left out.", "The product n³r is largest for about the same light and field as r.", "The ratio of n³r to the clamped permittivity along the field is largest for about the same light and field as r."]}, "run_times": {"this_property": ["r²SCAN DFPT Raman tensors and χ⁽²⁾ with their ground state (12 atoms, 3×3×3 k-mesh, 4×4×4 k-mesh for the density and further k-points of its own for the field's response): 21 s on 16 vCPUs (AMD EPYC).", "r²SCAN DFPT Γ-point phonons, permittivity and Born charges with their ground state (12 atoms, 49 k-points, further k-points of its own for the field's response): 20 s on 16 vCPUs (AMD EPYC).", "Together these used 11 vCPU-minutes."]}}